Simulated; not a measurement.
{"formula": "Hf4Mn3Rh", "space_group": "P2/m", "property": "relaxed structure and formation energy", "method": {"name": "r²SCAN", "program": "dft", "known_error": "On magnetic metals in our tests, it missed measured formation enthalpies by 0.08 eV per atom and volumes by 2% on average. Its competing phases and elements may have used any of our builds. Put on one zero, their energies agreed within 0.13 meV per atom in nine of ten, but about one magnetic run in fifty ended in another state."}, "notes": ["A learned potential took the relaxation's first steps, and DFT finished it. No distortion of lower symmetry was looked for, except any that an order of spins or orbitals brings, so the crystal may be unstable against one.", "The values with spin–orbit coupling rest on a further run, with no atom moved and the spins started along c. All the others leave it out.", "The hull is built from a list of measured and predicted phases of these elements, in the same method. Most of those were relaxed by a learned potential and then loosely by DFT, which in a few left the potential's cell as it was.", "In our tests the cohesive energies of 22 transition metals missed by 0.4 eV per atom on average, and a compound carries its elements' errors in proportion.", "The states at the Fermi level are averaged over about 0.1 eV.", "A label such as Hf1 counts that element's sites, in the structure's order.", "The formation energy is relative to hcp Hf, antiferromagnetic δ-Mn (lower in r²SCAN than its usual form) and fcc Rh.", "Our list of phases has no other structure of this formula, so none was compared.", "r²SCAN can give a metal moments that are too large, or that the real one lacks, and can choose the wrong order.", "r²SCAN's large moments on Mn made several metals' volumes over 5% too large in our tests."], "caution": "Some of these results are doubtful; see the notes after them.", "structure": {"cell": {"a": 4.747, "b": 3.152, "c": 9.435, "beta": 95.6}, "sites": [["Hf", "1a", 0, 0, 0], ["Hf", "1c", 0, 0, 0.5], ["Hf", "2m", 0.4602, 0, 0.2554], ["Mn", "1e", 0.5, 0.5, 0], ["Mn", "2n", 0.066, 0.5, 0.7596], ["Rh", "1h", 0.5, 0.5, 0.5]], "relaxed_in": "r²SCAN", "before_relaxation": {"source": "a calculated one from the Alexandria database", "space_group": "Pmmm", "cell": {"a": 3.203, "b": 4.524, "c": 8.938}, "sites": [["Hf", "1a", 0, 0, 0], ["Hf", "1c", 0, 0, 0.5], ["Hf", "2r", 0, 0.5, 0.2417], ["Mn", "1f", 0.5, 0.5, 0], ["Mn", "2s", 0.5, 0, 0.2498], ["Rh", "1h", 0.5, 0.5, 0.5]]}}, "values": {"formation_energy_eV_per_atom": -0.245, "energy_above_hull_meV_per_atom": 103, "cohesive_energy_eV_per_atom": 5.32, "band_gap_eV": 0.0, "states_at_fermi_level_per_eV_per_atom": 0.76, "unenhanced_sommerfeld_coefficient_mJ_per_K2_per_mol_of_atoms": 1.8, "density_g_per_cm3": 11.6, "volume_Å3_per_atom": 17.56, "magnetic_order": "antiferromagnetic", "kind_of_order_is_decided_in_this_method": false, "net_moment_μB_per_formula_unit": 0.0, "formation_energy_with_spin_orbit_eV_per_atom": -0.253, "band_gap_with_spin_orbit_eV": 0.0, "states_at_fermi_level_with_spin_orbit_per_eV_per_atom": 0.75, "dimensions_of_bonding": 3, "is_polar": false, "nearest_neighbours_Å": {"Hf–Mn": 2.76, "Hf–Rh": 2.79}, "neighbours": {"Hf1": "8 Mn (4 at 2.80 and 4 at 2.85 Å) and 4 Hf (2 at 3.09 and 2 at 3.15 Å) [cuboctahedron]", "Hf2": "4 Rh at 2.85 Å, 4 Mn at 2.90 Å and 6 Hf (2 at 3.15, 2 at 3.28 and 2 at 3.33 Å)", "Hf3": "6 Mn (2 at 2.76, 2 at 2.90 and 2 at 2.94 Å), 2 Rh at 2.79 Å and 5 Hf at 3.09 to 3.33 Å", "Mn1": "8 Hf (4 at 2.85 and 4 at 2.90 Å) and 4 Mn (2 at 2.91 and 2 at 3.15 Å) [cuboctahedron]", "Mn2": "8 Hf at 2.76 to 2.94 Å and 3 Mn (1 at 2.91 and 2 at 3.15 Å)", "Rh": "8 Hf (4 at 2.79 and 4 at 2.85 Å) and 2 Rh at 3.15 Å"}, "shortest_distances_of_other_pairs_Å": {"Mn–Rh": 3.35}, "lowest_mixture_of_other_formulas": [{"formula": "HfMn2", "space_group": "P6_3/mmc", "share_of_atoms": 0.562, "formation_energy_eV_per_atom": -0.192, "structure_is_from": "the Materials Project"}, {"formula": "Hf2Rh", "space_group": "I4/mmm", "share_of_atoms": 0.375, "formation_energy_eV_per_atom": -0.641, "structure_is_by_analogy": true}, {"formula": "Hf", "share_of_atoms": 0.062}], "energy_above_that_mixture_meV_per_atom": 103}, "notes_on_the_results": {"notes": ["The crystal's relaxation began in space group Pmmm with 8 atoms in the primitive cell, and didn't keep that symmetry.", "The magnetic order is undecided, since the runs disagree on how the lowest states rank.", "Against the structure on which the magnetic orders were first compared, the lowest one's relaxation strains the crystal by up to 6.7% and shifts atoms by up to 0.31 Å."]}, "run_times": {"relaxation_and_ground_state": ["The learned potential PET-OMat, first guess at the structure, which DFT may not use (8 atoms): 11 s on 4 vCPUs (Intel Xeon).", "r²SCAN single point, 11 runs (8 atoms): from 15 s (324 k-points, light settings) to 40 s (288 k-points, spin-polarised, light settings) on 4 vCPUs (AMD EPYC), summing to 4.5 min.", "r²SCAN single point, 17 runs (spin-polarised): from 19 s (16 atoms, 192 k-points, light settings) to 56 s (16 atoms, 162 k-points, light settings) on 16 vCPUs (AMD EPYC), summing to 9.1 min.", "r²SCAN relaxation, 9 runs (spin-polarised): from 25 s (8 atoms, 288 k-points, 5 steps) to 1.7 min (16 atoms, 144 k-points, 11 steps) on 16 vCPUs (AMD EPYC), summing to 6.9 min.", "r²SCAN single point, 8 runs (16 atoms, spin-polarised, light settings): from 65 s (192 k-points) to 4.2 min (189 k-points) on 16 vCPUs (AMD EPYC), summing to 18 min.", "r²SCAN single point, 6 runs (8 atoms, spin-polarised, light settings): from 54 s (392 k-points) to 93 s (336 k-points) on 4 vCPUs (AMD EPYC), summing to 7.2 min.", "r²SCAN relaxation (16 atoms, 160 k-points, spin-polarised, 8 steps): 4.8 min on 16 vCPUs (AMD EPYC).", "r²SCAN single point with band energies (16 atoms, 312 k-points, bands at 239 k-points, spin-polarised): 1.7 min on 16 vCPUs (AMD EPYC).", "r²SCAN single point with density of states (16 atoms, 81 k-points, 648-point k-mesh for the density of states, spin-polarised): 48 s on 16 vCPUs (AMD EPYC).", "r²SCAN+SOC single point with density of states (16 atoms, 81 k-points, 648-point k-mesh for the density of states): 4.2 min on 16 vCPUs (AMD EPYC).", "Together these used 13 vCPU-hours."]}}